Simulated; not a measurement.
{"material": "Fm-3m Th(110) on P-31m Ta₂N(10-10)", "family": "joints between two conductors", "design": {"substrate": "Ta2N", "film": "Th", "fit": 1}, "method": "One abrupt interface between two stoichiometric slabs in vacuum, at 0 K, with the film strained to the substrate. Indices are on the axes of each space group's standard setting. Each crystal was relaxed beforehand in r²SCAN+rVV10 in VASP. The learned potential PET-MAD ranked its faces and endings, and with D3 chose the arrangement, and but for magnetic metals and some other magnets set the film's thinning and inner displacements and each slab's far face, which DFT holds as they are. r²SCAN+rVV10 in our DFT code (PAW, 480 eV, dipole correction) relaxed up to 6 Å on each side of the interface, and the same atoms of each slab alone, for up to three pairs of endings. The values are those of the pair with the highest work of separation less the cost of its two cuts, which is the potential's less what the bare slabs gain in DFT.", "check_against_measurements": {"summary": "The works were compared with published values for 30 pairs. The 6 pairs of solid elements, whose values rest on estimated surface energies, were 0.27 J/m² off (root mean square), but the 24 of a metal on a carbide, nitride or boride, mostly measured as liquid drops and then raised by 28% (the median by which the solid metals' calculated surface energies exceed their liquids' measured surface tensions), were 1.3 J/m² too high on average, and their differences hardly beat predicting none (1.15 against 1.26 J/m²). The work functions of 41 faces, nearly all of elements, were 0.31 eV off, and 0.11 eV too low on average. Works between other compounds, and the distance, are unchecked. About a fifth of the library was added after this comparison: most of its magnets, ordered alloys and semimetals, every crystal of over 24 atoms, and those with Pr, Nd or a noble gas.", "properties": {"work of separation": {"bar": "missed, with an error in a change of 1.18 J/m², against a bar of 0.45 and 1.44 for predicting no change", "least_change_taken_as_resolved": "1.45 J/m²"}, "contact potential": {"bar": "missed, with an error in a change of 0.41 eV, against a bar of 0.30 and 0.82 for predicting no change", "least_change_taken_as_resolved": "0.45 eV"}}}, "warnings": ["Nothing tests how far the two crystals would react in time, or whether this interface could be grown. Other faces, endings or oxygen contents can give very different values."], "caution": "Some of these results are doubtful; see the notes after them.", "substrate": {"formula": "Ta2N", "space_group": "P-31m", "lattice_lengths_A": [5.279, 5.279, 4.923], "face": "(10-10)", "cells_in_the_ending": 1, "outer_planes_before_relaxing": "Ta₂N, Ta₂N at 1.5 Å", "on_the_relaxed_bare_face": "each element's outermost atom lies at a depth of 0.0 Å for N and 0.1 Å for Ta", "bare_work_function_eV": 4.27}, "film": {"formula": "Th", "space_group": "Fm-3m", "lattice_lengths_A": [5.022, 5.022, 5.022], "face": "(110)", "cells_in_the_ending": 1, "outer_planes_before_relaxing": "Th, Th at 1.8 Å", "note": "The lattice lengths are the unstrained crystal's, and the bare levels the strained film's.", "bare_work_function_eV": 3.17}, "fit": "3 cells of Th(110) on 2 of Ta₂N(10-10), with [001] along [0001], in 52.0 Å² and 75 atoms; the film is strained by −0.9% and −2.0% in the plane and +1.8% along its normal", "values": {"work_of_separation_J_per_m2": 3.58, "shortest_distance_across_A": 2.52, "contact_potential_eV": -1.1}, "standard_errors": {}, "definitions": {"work_of_separation_J_per_m2": "The energy to part the interface into two relaxed slabs, with the film still strained.", "shortest_distance_across_A": "The shortest distance between an atom of the substrate and one of the film.", "contact_potential_eV": "The film's work function less the substrate's, on the bare faces that join."}, "search": ["the learned potential PET-MAD, with D3's dispersion, relaxed 32 placings, and has a work of separation of 3.82 J/m² for this one", "Ta₂N ends, before relaxing and in one cell of its face, in Ta₂N, Ta₂N at 1.5 Å"], "other_endings": [], "bonding": "shortest distance across 2.52 Å (Th–N, the film's atom first); contacts within 1.17 times their covalent radii and 0.7 Å of both atoms' shortest: Th–N 7.7 per nm² at 2.52–2.64 Å, Th–Ta 19.2 per nm² at 3.07–3.31 Å", "structure": {"cell_A": [[4.923, 0.0, 0.0], [0.0, 10.558, 0.0], [0.0, 0.0, 38.4]], "symbols": "Ta Ta N Ta Ta N Ta Ta N Ta Ta N Ta Ta N Ta Ta N Ta Ta N Ta Ta N Ta Ta N Ta Ta N Ta Ta N Ta Ta N Ta Ta N Ta Ta N Ta Ta N Ta Ta N Ta Ta N Ta Ta N Th Th Th Th Th Th Th Th Th Th Th Th Th Th Th Th Th Th Th Th Th", "substrate_atoms": 54, "positions_from_the_learned_potential_A": [[1.42, 4.35, 7.01], [3.49, 0.93, 7.01], [2.46, 2.64, 6.86], [3.71, 3.54, 8.39], [1.21, 1.74, 8.39], [4.92, 5.28, 8.32], [3.71, 0.86, 9.92], [1.21, 4.42, 9.92], [2.46, 2.64, 9.91], [1.22, 1.77, 11.45], [3.7, 3.51, 11.44], [2.46, 5.28, 11.44], [3.71, 0.88, 12.97], [1.21, 4.4, 12.97], [0.0, 2.64, 12.97], [3.7, 3.52, 14.49], [1.21, 1.76, 14.49], [2.46, 10.56, 14.49], [1.21, 4.4, 15.99], [3.72, 0.87, 16.0], [2.46, 2.64, 16.02], [3.71, 3.52, 17.55], [1.22, 1.76, 17.55], [4.92, 0.0, 17.54], [3.64, 0.88, 18.99], [1.31, 4.4, 18.94], [2.47, 2.64, 19.13], [1.42, 9.63, 7.01], [3.49, 6.21, 7.01], [2.46, 7.92, 6.86], [3.71, 8.82, 8.39], [1.21, 7.02, 8.39], [4.92, 0.0, 8.32], [3.71, 6.14, 9.92], [1.21, 9.7, 9.92], [2.46, 7.92, 9.91], [1.22, 7.05, 11.45], [3.7, 8.79, 11.44], [2.46, 10.56, 11.44], [3.71, 6.16, 12.97], [1.21, 9.68, 12.97], [0.0, 7.92, 12.97], [3.71, 8.79, 14.49], [1.21, 7.04, 14.49], [2.46, 5.28, 14.49], [1.2, 9.68, 16.0], [3.72, 6.16, 16.0], [2.47, 7.92, 16.02], [3.7, 8.79, 17.58], [1.22, 7.05, 17.56], [4.92, 5.29, 17.53], [3.65, 6.18, 19.01], [1.3, 9.67, 18.97], [2.46, 7.92, 19.17], [1.14, 6.78, 31.54], [3.6, 5.02, 29.9], [1.14, 3.24, 28.15], [3.6, 4.99, 26.46], [1.16, 3.6, 24.17], [3.59, 6.1, 23.18], [3.8, 3.74, 20.95], [1.14, 10.3, 31.54], [3.6, 8.54, 29.9], [1.14, 6.76, 28.15], [3.6, 8.51, 26.46], [1.13, 6.8, 25.03], [3.74, 9.07, 21.09], [1.18, 6.77, 21.04], [1.14, 3.26, 31.54], [3.6, 1.5, 29.9], [1.14, 10.28, 28.15], [3.6, 1.47, 26.46], [1.18, 9.88, 24.14], [3.62, 1.44, 23.23], [1.18, 1.45, 21.01]], "relaxed_positions_A": [[1.42, 4.35, 7.01], [3.49, 0.93, 7.01], [2.46, 2.64, 6.86], [3.71, 3.54, 8.39], [1.21, 1.74, 8.39], [4.92, 5.28, 8.32], [3.71, 0.86, 9.92], [1.21, 4.42, 9.92], [2.46, 2.64, 9.91], [1.22, 1.77, 11.45], [3.7, 3.51, 11.44], [2.46, 5.28, 11.44], [3.71, 0.88, 12.97], [1.21, 4.4, 12.97], [0.0, 2.64, 12.97], [3.71, 3.51, 14.49], [1.21, 1.76, 14.5], [2.46, 10.56, 14.5], [1.22, 4.41, 16.0], [3.72, 0.87, 16.01], [2.46, 2.63, 16.02], [3.73, 3.51, 17.54], [1.21, 1.75, 17.57], [4.92, -0.01, 17.55], [3.63, 0.86, 18.99], [1.3, 4.39, 18.93], [2.46, 2.63, 19.1], [1.42, 9.63, 7.01], [3.49, 6.21, 7.01], [2.46, 7.92, 6.86], [3.71, 8.82, 8.39], [1.21, 7.02, 8.39], [4.92, 0.0, 8.32], [3.71, 6.14, 9.92], [1.21, 9.7, 9.92], [2.46, 7.92, 9.91], [1.22, 7.05, 11.45], [3.7, 8.79, 11.44], [2.46, 10.56, 11.44], [3.71, 6.16, 12.97], [1.21, 9.68, 12.97], [0.0, 7.92, 12.97], [3.71, 8.8, 14.5], [1.21, 7.04, 14.5], [2.47, 5.28, 14.49], [1.21, 9.68, 16.02], [3.72, 6.16, 16.01], [2.46, 7.92, 16.02], [3.7, 8.8, 17.59], [1.23, 7.04, 17.57], [4.92, 5.29, 17.52], [3.67, 6.21, 19.0], [1.26, 9.64, 19.01], [2.46, 7.92, 19.18], [1.2, 7.29, 31.72], [3.66, 5.53, 30.08], [1.2, 3.75, 28.33], [3.66, 5.5, 26.64], [1.19, 3.8, 24.46], [3.66, 6.02, 23.28], [3.75, 3.81, 20.92], [1.2, 10.81, 31.72], [3.66, 9.04, 30.08], [1.2, 7.27, 28.33], [3.66, 9.02, 26.64], [1.2, 7.35, 24.97], [3.68, 9.13, 21.18], [1.23, 6.66, 21.07], [1.2, 3.77, 31.72], [3.66, 2.01, 30.08], [1.2, 10.79, 28.33], [3.66, 1.98, 26.64], [1.18, 10.7, 24.81], [3.64, 1.75, 23.33], [1.24, 1.42, 21.06]], "largest_force_eV_per_A": 0.079}, "notes_on_the_results": {"warnings": ["The joined cell has rearranged, moving an atom of Th in Th by 2.4 Å, and another search could end elsewhere.", "In the joined cell, through much of the slab of Th, some distances between neighbours have changed by about 0.3 Å beyond any strain, so it may no longer have the structure that is named."]}, "run_times": ["structure search with the learned potential PET-MAD and D3 (75 atoms): 132 s on 16 vCPUs (AMD EPYC).", "r²SCAN+rVV10 relaxation of a slab in our DFT code, 3 runs (21 to 75 atoms): 49 to 576 s each on 16 vCPUs (AMD EPYC).", "r²SCAN+rVV10 single point of a slab in our DFT code, 3 runs (21 to 75 atoms): 33 to 279 s each on 16 vCPUs (AMD EPYC)."]}